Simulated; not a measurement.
{"formula": "Sr2CoFeO6", "space_group": "Cmmm", "property": "magnetic ordering temperature, exchange couplings and magnons", "method": {"name": "r²SCAN linear response, with a classical Monte Carlo", "program": "The DFT code and UppASD 6.0.2"}, "notes": ["The spins are turned slightly, with all the electrons free to relax, and the energy is mapped on E = −Σ J e·e over pairs of unit vectors, so a positive J favours parallel spins.", "The response leaves out the U with which the crystal was relaxed.", "The Curie–Weiss temperature is much rougher than an ordering temperature, and can have the wrong sign where couplings compete.", "A coupling's neighbours are the number of such pairs that an atom of its first site has, on average.", "An element's sites are numbered as they come in the structure.", "The remaining notes are on the crystal's structure and ground state.", "r²SCAN+U can choose the wrong magnetic order, or give one to a crystal that really has none.", "With a U, an order of the d orbitals can distort a crystal far more than it really does."], "caution": "Some of these results are doubtful; see the notes after them.", "structure": {"cell": {"a": 7.562, "b": 7.758, "c": 3.882}, "sites": [["Sr", "4e", 0.25, 0.25, 0], ["Co", "2c", 0.5, 0, 0.5], ["Fe", "2d", 0, 0, 0.5], ["O", "2a", 0, 0, 0], ["O", "2b", 0.5, 0, 0], ["O", "4h", 0.26, 0, 0.5], ["O", "4j", 0, 0.2387, 0.5]], "relaxed_in": "r²SCAN+U (U = 2.3 eV on Co and 2.5 eV on Fe)", "starting_structure": "a calculated one from the Materials Project"}, "values": {"curie_temperature_K": 591, "mean_field_temperature_K": 1020, "curie_weiss_temperature_K": 1010, "model_keeps_the_order": true, "magnon_bandwidth_meV": 360, "mean_spins_with_what_they_induce_μB": {"Co": 3.1, "Fe": 3.78}, "chief_couplings": [{"pair": "Co–Fe", "distance_Å": 3.78, "neighbours": 2, "J_meV": 54.3}, {"pair": "Co–Fe", "distance_Å": 3.88, "neighbours": 2, "J_meV": 52.5}, {"pair": "Co–Fe", "distance_Å": 5.42, "neighbours": 4, "J_meV": -2.5}, {"pair": "Co–Co", "distance_Å": 3.88, "neighbours": 2, "J_meV": 57.3}, {"pair": "Co–Co", "distance_Å": 7.76, "neighbours": 2, "J_meV": -8.2}, {"pair": "Co–Co", "distance_Å": 7.76, "neighbours": 2, "J_meV": -4.1}, {"pair": "Fe–Fe", "distance_Å": 3.88, "neighbours": 2, "J_meV": 53.3}, {"pair": "Fe–Fe", "distance_Å": 5.42, "neighbours": 4, "J_meV": -4.2}]}, "ground_state": {"method": "r²SCAN+U", "program": "dft", "energy_above_hull_meV_per_atom": 39, "magnetic_order": "ferromagnetic"}, "notes_on_the_results": {"notes": ["An oxide or a halide without a gap is often a false metal, whose couplings can be far from the real crystal's.", "In this calculation it is a metal. The moments on O2 (0.10 μB), O1 (0.14 μB), O4 (0.19 μB) and O3 (0.27 μB) count as induced, and not as spins. Induced moments are by Hirshfeld's partitioning.", "All of one atom's couplings add up to: Co +256, Fe +273 meV. The model fades them out between 12 and 24 Å, and each sum is of the faded ones, though the chief couplings are given whole.", "In the model this order is stable against every small turn, so no spiral, canting or other order lies lower.", "The magnons are from linear spin-wave theory without anisotropy, and the stiffness D of ħω = Dq² is 115 meV Å², the geometric mean of three principal values that run from 95 to 160. That is an exchange stiffness A of 2.8 pJ/m. But the long waves depend too much on distant couplings for that to be given as a value. The higher magnons would be broadened by the electrons' spin flips.", "The response is on a k-mesh of 1,053 points, with a smearing of 0.1 eV.", "A metal's distant couplings converge slowly. In our test on 142 metals of up to 16 atoms, by the force theorem, a k-mesh 1.5 times as fine, with the couplings faded out by 36 Å, changed the mean-field temperature by a median 1%. It changed those stiffnesses and magnon speeds that we would give as values by a median 3%, and one in ten by over 14%, and it reversed the order's stability against small turns in 9 of the metals.", "The remaining notes are on the crystal's structure and ground state.", "The crystal's relaxation began in space group P4/mmm with 10 atoms in the primitive cell, and didn't keep that symmetry.", "Another structure of this formula, one from the Materials Project in space group I4/mmm, lies 7 meV per atom below the crystal.", "The crystal comes out as a metal with its U, which suits insulators: a U favours moments, and an order of charges or orbitals that would open a gap can be missed."]}, "run_times": {"this_property": ["r²SCAN single point (10 atoms, 128 k-points, spin-polarised, light settings): 45 s on 4 vCPUs (Intel Xeon).", "r²SCAN single point with exchange couplings (10 atoms, 1,053 k-points, spin-polarised): 6.9 min on 4 vCPUs (Intel Xeon).", "UppASD, classical Heisenberg Monte Carlo temperature scan with the model's ground state and spin waves (2 spins and 1,028 couplings per cell, supercells of some thousands of spins): 7.0 min on 2 vCPUs (AMD EPYC).", "Together these used 45 vCPU-minutes."]}}